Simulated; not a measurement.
{"formula": "In2CrF5", "space_group": "C2/m", "property": "refractive index and optical absorption", "method": {"name": "r²SCAN+U+rVV10 by independent particles, moved to HSE06's gap, without excitons, local fields, phonons or spin–orbit coupling", "program": "dft", "known_error": "We have no test on magnets, and in our tests on 54 other crystals with direct gaps over 1.2 eV, it missed the refractive index measured below the gap by 3% on average."}, "notes": ["In a magnet one shift for all transitions is crude, and those within an ion's own shell, which colour many such crystals, are missing.", "Spin–orbit coupling, which is left out, may change the gap and this spectrum.", "The onsets share the error of HSE06's gap. In our tests on 44 magnetic insulators of 3d metals, HSE06 missed the measured gap, mostly an edge of absorption, by 0.7 eV on average, and was usually too wide.", "The remaining notes are on the crystal's structure and ground state.", "In our tests on five chlorides and bromides, the gap in r²SCAN with a U was up to 1.5 eV too narrow. We have tested no fluoride, whose gap may be several eV too narrow.", "r²SCAN+U+rVV10 can choose the wrong magnetic order, or give one to a crystal that really has none."], "structure": {"cell": {"a": 10.682, "b": 6.545, "c": 3.861, "beta": 100.71}, "sites": [["In", "4i", 0.3352, 0, 0.3159], ["Cr", "2a", 0, 0, 0], ["F", "2c", 0, 0, 0.5], ["F", "8j", 0.1317, 0.2001, 0.071]], "relaxed_in": "r²SCAN+U+rVV10 (U = 1 eV on Cr)", "starting_structure": "a calculated one from the Alexandria database"}, "values": {"refractive_index_at_long_wavelengths": 2.01, "electronic_permittivity": 4.06, "refractive_index_at_589_nm": 2.15, "refractive_index_at_589_nm_by_polarisation": {"along b": 2.0, "at 12° from c": 2.15, "at 22° from a": 2.29}, "birefringence_at_long_wavelengths": 0.212, "birefringence_at_589_nm": 0.292, "abbe_number": null, "onset_of_direct_absorption_at_1_per_μm_eV": 2.65, "onset_above_band_gap_eV": 0.13, "onset_of_direct_absorption_at_10_per_μm_eV": 3.19, "direct_absorption_at_589_nm_per_μm": 0, "efficiency_of_an_ideal_solar_cell_0.5_μm_thick_by_direct_absorption_percent": 7.5}, "ground_state": {"method": "r²SCAN+U+rVV10", "program": "dft", "energy_above_hull_meV_per_atom": 48, "magnetic_order": "antiferromagnetic"}, "notes_on_the_results": {"notes": ["Every transition is moved up by 0.74 eV, which makes the least direct gap 2.62 eV, as in HSE06. The band gap in HSE06 is 2.53 eV, and without phonons nothing is absorbed between the two.", "The transition across r²SCAN+U+rVV10's least direct gap is weak: its Kane energy 2|p|²/m is 0.18 eV, as a mean over polarisations. The first transition at that point whose mean Kane energy is 1 eV or more lies 1.46 eV higher.", "Some polarisation reaches 1 per μm at 2.62 eV, and at 3.20 eV all of them do, a spread of 0.57 eV. The first polarisation lies at 44° from a and the last along b, 90° apart. In between, the strongest absorption falls back to 1.8 per μm, at 2.95 eV.", "Up to 10 eV, the mean ε₂, smoothed by 0.1 eV, has peaks of 1.9 at 3.4 eV, 8.2 at 4.5 eV, 3.3 at 7.6 eV and 2.9 at 9.3 eV.", "The mean index rises by 0.1465 from 656 to 486 nm, for an Abbe number of 7.9, which doesn't count, since the crystal absorbs at or near those wavelengths.", "Sunlight (AM1.5G) offers 5.9 mA/cm² above the band gap of 2.53 eV, of which a film 500 nm thick on a mirror, with no reflection at its front, absorbs 3.7 by direct transitions. With only the radiative loss of a perfect absorber with that gap, a film's efficiency would be 7.5%.", "The remaining notes are on the crystal's structure and ground state.", "Another structure of this formula, one built by analogy with a form of In₂VF₅, in space group P-1, lies 34 meV per atom below the crystal."]}, "run_times": {"this_property": ["HSE06 single point with band energies (16 atoms, 36 k-points, bands at 7 k-points, spin-polarised): 33 s on 16 vCPUs (AMD EPYC).", "r²SCAN+U+rVV10 single point with independent-particle optics (16 atoms, 180 k-points, 140 bands, k·p interpolation between the k-points, spin-polarised): 82 s on 16 vCPUs (AMD EPYC).", "r²SCAN+U+rVV10 single point with independent-particle optics (16 atoms, 180 k-points, 1 k-point for the optics, 35 empty bands, spin-polarised): 44 s on 16 vCPUs (AMD EPYC).", "Together these used 42 vCPU-minutes."]}}